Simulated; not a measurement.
{"formula": "Mg6AlO8", "space_group": "Fm-3m", "property": "plasma frequency and Fermi velocity", "method": {"name": "r²SCAN", "program": "The DFT code and BoltzTraP2 26.3.1", "known_error": "In our tests on 28 metals, its plasma frequencies missed the measured ones by 13% in the median and were mostly too high, most of all in the magnets Fe and FeSn, at 1.7 and 2.6 times the measured."}, "notes": ["BoltzTraP2 interpolated the bands from 56 irreducible k-points. The sums over the Fermi surface are at 300 K, without spin–orbit coupling. The plasma frequency is Drude's, unscreened. All electrons are taken to have one mean free path λ, which isn't calculated. Correlations that make electrons heavier are left out.", "These are the figures of the magnetic order that is given, and can change much with that order.", "The remaining notes are on the crystal's structure and ground state.", "Without a U, r²SCAN can turn an insulating oxide or halide with moments into a metal.", "r²SCAN can give a metal moments that are too large, or that the real one lacks, and can choose the wrong order."], "caution": "The crystal's structure or ground state is in some doubt; see the notes after the results.", "values": {"plasma_frequency_eV": 1.46, "rms_fermi_velocity_1e5_m_per_s": 1.45, "resistivity_times_mean_free_path_1e-16_ohm_m2": 37.0, "spin_polarisation_of_current_percent": -96}, "structure": {"cell": {"a": 8.354}, "sites": [["Mg", "24d", 0, 0.25, 0.25], ["Al", "4a", 0, 0, 0], ["O", "8c", 0.25, 0.25, 0.25], ["O", "24e", 0.2283, 0, 0]], "relaxed_in": "r²SCAN", "starting_structure": "a calculated one from the Alexandria database"}, "ground_state": {"method": "r²SCAN", "program": "dft", "energy_above_hull_meV_per_atom": 111, "magnetic_order": "ferromagnetic", "kind_of_order_is_decided_in_this_method": false}, "notes_on_the_results": {"notes": ["The mean plasma frequency is 0.19 eV for the majority spin and 1.44 eV for the minority spin, which add in squares. In these sums the two spins have 0.03 and 0.35 states per eV and atom, with root-mean-square velocities of 0.69 and 1.49 × 10⁵ m/s. With one relaxation time, the current's spin polarisation is 96%, in favour of the minority spin.", "The remaining notes are on the crystal's structure and ground state.", "The magnetic order is undecided, since no order with opposed spins was tried.", "The ground state's Fermi level lies about 0.2 eV below a gap of about 6.0 eV, with 1 hole between them for every 15 atoms."]}, "run_times": {"this_property": ["r²SCAN single point with band energies, 3 runs (15 atoms, 9×9×9 k-mesh, spin-polarised): from 9 s (bands at 56 k-points) to 18 s (bands at 320 k-points) on 16 vCPUs (AMD EPYC), summing to 39 s.", "BoltzTraP2, band interpolation and Boltzmann transport, 2 runs (15 atoms, 12 bands): 6 s (29 irreducible k-points) and 6 s (56 irreducible k-points) on 4 vCPUs (AMD EPYC).", "Together these used 11 vCPU-minutes."]}}